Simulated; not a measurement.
{"formula": "SmAu2Si2", "space_group": "I4/mmm", "property": "electron–phonon coupling and superconductivity", "method": {"name": "Harmonic phonons and their coupling to the electrons by linear response in r²SCAN, without spin–orbit coupling, and then the isotropic Eliashberg equations, with an assumed μ* of 0.13, the conventional value (arXiv:cond-mat/9604124), which we take at the phonons' root mean square energy", "program": "our DFT code", "known_error": "In our tests on 39 superconductors it gave 0.3 to 5.5 times the measured transition temperature, and typically 1.3 times, on 20 its λ was typically 1.5 times the value inferred from experiment, and a few metals that hardly superconduct, or don't, got transitions of up to 12 K, but no crystal in those tests has 4f moments."}, "notes": ["The mesh of phonons stands for a supercell 12 Å wide. The electrons' smearing of 0.4 eV, with which the phonons were calculated, can hide a weak charge-density wave. For the sums over the Fermi surface, the phonons and their coupling were interpolated onto a much denser mesh.", "The 4f moments of Sm, which would break the pairs and could remove any transition, are left out. Spin–orbit coupling is left out, which may matter with Au.", "A transition temperature of zero means that none was found down to 0.1 K.", "The remaining notes are on the crystal's structure and ground state.", "Sm is calculated as trivalent, with its 4f electrons held in the core, so their moment and levels are left out. Its PAW file is pslibrary's, regenerated with an added f projector that was set by agreement with VASP.", "The ground state's values with spin–orbit coupling are our DFT code's without it, plus the changes that VASP finds in r²SCAN, since our DFT code can't add it with our PAW files that hold 4f electrons in the core."], "values": {"electron_phonon_coupling_lambda": 0.36, "lambda_by_the_element_that_moves": {"Sm": 0.08, "Au": 0.18, "Si": 0.1}, "three_lowest_branches_share_of_lambda_percent": 26, "most_strongly_coupled_share_of_the_zone_that_gives_half_of_lambda_percent": 42, "superconducting_temperature_without_4f_moments_K": 0.0, "superconducting_temperature_at_other_mu_star_without_4f_moments_K": {"0.10": 0.25, "0.16": 0}, "superconducting_temperature_anisotropic_without_4f_moments_K": 0.0, "sommerfeld_coefficient_with_phonon_enhancement_mJ_per_K2_per_mol_of_formula_units": 3.8, "states_of_both_spins_at_fermi_level_per_eV_per_atom": 0.24, "plasma_energy_eV": 5.2, "root_mean_square_fermi_speed_1e6_m_per_s": 0.9, "coupling_weighted_logarithmic_mean_phonon_energy_meV": 12, "coupling_weighted_root_mean_square_phonon_energy_meV": 20, "lambda_times_mean_square_phonon_energy_meV2": 140, "phonon_energy_below_which_half_of_lambda_lies_meV": 11, "highest_phonon_energy_meV": 57}, "structure": {"cell": {"a": 4.28, "c": 10.207}, "sites": [["Sm", "2a", 0, 0, 0], ["Au", "4d", 0, 0.5, 0.25], ["Si", "4e", 0, 0, 0.3866]], "relaxed_in": "r²SCAN", "starting_structure": "a calculated one from the Materials Project"}, "ground_state": {"method": "r²SCAN", "program": "our DFT code", "energy_above_hull_meV_per_atom": 0, "magnetic_order_without_4f_moments": "none"}, "notes_on_the_results": {"notes": ["With an eighth of the points on the mesh for the Fermi surface, λ comes out within 1%. The full mesh's density of states is within 3% of the converged one. The phonons' own mesh wasn't refined. At q = (0.5, 0, 0.5) in the reciprocal axes of the cell that is given, where a distortion would double the primitive cell, the phonons are merely interpolated, so an instability there could be missed."]}, "run_times": {"this_property": ["Our DFT code, r²SCAN single point, 2 runs (5 atoms): 6 s (128 k-points) and 9 s (972 k-points) on 4 vCPUs.", "Our DFT code, r²SCAN relaxation (5 atoms, 400 k-points, 3 steps): 11 s on 4 vCPUs (AMD EPYC).", "Our DFT code, r²SCAN DFPT electron–phonon coupling with its ground state, Boltzmann resistivity and Eliashberg equations (5 atoms, 432 k-points, 16-point q-mesh, 8,192-point fine k- and q-mesh): 42 min on 16 vCPUs (AMD EPYC).", "Together these used 11 vCPU-hours."]}}